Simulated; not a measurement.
{"formula": "La6As3SeS2", "space_group": "C2/m", "property": "optical response and colour of a metal", "method": {"name": "r²SCAN+rVV10", "program": "dft", "known_error": "In our tests on 21 metals, its reflectance near 633 nm missed the measured one by 4 percentage points in the median, but by 19 to 28 in copper, TiN and AuAl₂, and in an earlier test by 38 in VN."}, "notes": ["The spectrum is that of independent particles, without local fields or spin–orbit coupling. The free electrons' damping isn't calculated, but taken as 0.1 eV. The transitions between bands are smeared by 0.1 eV, and their lifetimes, which would smooth peaks and dips, are left out.", "A reflectance is a flat surface's at normal incidence, and the colour is that of its mirror reflection in daylight. They and ε are means over polarisations. The film is free-standing and has that mean ε, and the sunlight is AM1.5G. The sphere is far smaller than the wavelength, and a value for a range is a mean over photon energy. The dip is the lowest clear local minimum from 390 to 750 nm, and its place is only rough.", "r²SCAN+rVV10 misplaces the f levels of La, so the transitions from or to them are unreliable.", "The lowest plasmon is taken as the first energy at which ε₁ rises through zero with an ε₂ under 2, or under 5 if that zero is sharp. The strongest peak of energy loss can lie far higher."], "structure": {"cell": {"a": 18.65, "b": 4.291, "c": 8.559, "beta": 102.85}, "sites": [["La", "4i", 0.1672, 0, 0.0822], ["La", "4i", 0.169, 0, 0.5859], ["La", "4i", 0.4991, 0, 0.2441], ["As", "2a", 0, 0, 0], ["As", "4i", 0.3342, 0, 0.6672], ["Se", "2c", 0, 0, 0.5], ["S", "4i", 0.3328, 0, 0.1662]], "relaxed_in": "r²SCAN+rVV10", "starting_structure": "a calculated one from the Alexandria database"}, "values": {"unscreened_plasma_energy_of_free_electrons_eV": 4.01, "least_unscreened_plasma_energy_over_polarisations_eV": 3.88, "polarisation_of_plasmon_and_onset": "none, as they are those of the mean ε", "lowest_plasmon_eV": 1.49, "interband_onset_eV": null, "width_of_clear_window_above_plasmon_eV": 0.46, "reflectance_percent": {"450 nm": 28, "550 nm": 26, "633 nm": 17, "650 nm": 15}, "permittivity_at_633_nm": {"ε1": 5.5, "ε2": 1.2}, "dip_in_reflectance": {"wavelength_nm": 390, "reflectance_percent": 24}, "interband_ε2": {"0.5 eV": 3.2, "0.75 eV": 0.86, "1 eV": 0.39, "1.25 eV": 0.26, "1.5 eV": 0.26, "2 eV": 1.2, "3 eV": 5.3, "5 eV": 7.2}, "colour_CIELAB": {"L*": 56, "a*": -10, "b*": -6, "C*": 11}, "sunlight_absorbed_by_an_opaque_piece_percent": 57, "daylight_through_a_10_nm_film_percent": 66, "width_of_hyperbolic_range_eV": 0.0, "absorption_of_a_small_sphere_in_water_um2_per_um3": {"400 to 700 nm": 9.4, "700 to 1350 nm": 23}, "mean_interband_ε2_from_800_to_2500_nm": 0.7}, "ground_state": {"method": "r²SCAN+rVV10", "program": "dft", "energy_above_hull_meV_per_atom": 5, "magnetic_order": "none"}, "notes_on_the_results": {"notes": ["The free electrons' plasma energy is 4.01 eV (4.2 at 26° from a, 3.9 at 38° from c and 3.9 along b). With the transitions between bands, the lowest plasmon lies at 1.49 eV, where the mean ε₁ rises through zero and ε₂, with the free electrons' part, is 0.74.", "Up to 8 eV, the mean ε₂ of the transitions between bands has local peaks of 6.3 at 2.7 eV and 8.3 at 7.0 eV. It is already over 1 at 0.3 eV, the lowest energy that is looked at, so no onset is given. But it falls under 1 higher up. Counting only energies below 5 eV, it stays there longest from 0.72 eV, and that stretch ends at 1.96 eV. It stays under 1 from the plasmon up to 1.96 eV, which is a clear window of 0.46 eV.", "At 633 nm, depending on the polarisation, the reflectance runs from 15 to 18%, a contrast of 2 points by the unrounded values.", "Between 0.5 and 5 eV, a small sphere of it in water absorbs with its most prominent peak at 1.29 eV, where its cross-section for each volume is 136 μm² per μm³ and ε is −3.5 + 0.97i. The sphere's plasmon needs ε₁ near −3.5 and a small ε₂.", "From 6.84 eV to 7.10 eV, ε₁ is negative for one polarisation and positive for another. But to count as hyperbolic it has to be larger in size than ε₂ in both, and no such range is 0.05 eV wide. Within that stretch it comes nearest at 7.01 eV, where ε is −1.1 + 8.4i at 50° from a and 1.1 + 8.3i at 37° from c."]}, "run_times": {"this_property": ["r²SCAN+rVV10 single point with independent-particle optics (12 atoms, 200 k-points, 100-point k-mesh for the optics, 234 bands, k·p interpolation between the k-points): 85 s on 16 vCPUs (AMD EPYC)."]}}